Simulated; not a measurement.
{"formula": "CaMg2In5", "space_group": "I4/mmm", "property": "Bader charges", "method": {"name": "r²SCAN, with Bader's analysis of the density", "program": "our DFT code", "known_error": "In our tests on over 100 crystals, our DFT code's and VASP's mean charges of an element differed by 0.01 e in the median, and by about 0.3 e at most, in perchlorates, where our DFT code's match a calculation with all the electrons."}, "notes": ["Sites are numbered by element in the order of the structure's list, and are given only where an element's atoms differ by 0.05 e or more.", "A Bader charge is not an oxidation state: in a salt it's usually smaller, and in an alloy it also counts how the atoms share the space.", "Our own script averages the atoms' charges, and gives any maximum of the density on a bond between two like atoms of a non-metal or metalloid to those atoms.", "Electrons between the atoms, as in an electride, count as an atom's unless the density has a maximum there."], "values": {"mean_charges_e": {"Ca": 1.31, "Mg": 1.43, "In": -0.83}, "charges_of_unlike_sites_e": {"In1": -0.4, "In2": -0.94}, "mean_basin_volumes_Å3": {"Ca": 14.6, "Mg": 8.2, "In": 32.8}}, "structure": {"cell": {"a": 4.632, "c": 18.152}, "sites": [["Ca", "2a", 0, 0, 0], ["Mg", "4e", 0, 0, 0.2471], ["In", "2b", 0, 0, 0.5], ["In", "8g", 0, 0.5, 0.1329]], "relaxed_in": "r²SCAN", "starting_structure": "a calculated one from the Alexandria database"}, "ground_state": {"method": "r²SCAN", "program": "our DFT code", "energy_above_hull_meV_per_atom": 26, "magnetic_order": "none"}, "run_times": {"this_property": ["Our DFT code, r²SCAN single point with Bader charges (8 atoms, 512 k-points): 23 s on 4 vCPUs (AMD EPYC)."]}}